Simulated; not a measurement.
{"film": "amorphous Y₂O₃", "guest": "Mo", "charge": "+3", "method": "Plane-wave PAW DFT in our DFT code, at Γ, in fixed periodic cells with one added atom of the guest. Many starts were proposed by a learned potential, and r²SCAN found every structure here, with a cutoff of 330 eV, coarse grids and a held total spin. Energies are single points at those structures, with a free spin and the program's search for lower electronic states, in r²SCAN, r²SCAN+rVV10 and PBEsol at 570 eV, and in HSE06 and DD-PBE0 at 510 eV. (The cutoffs are smooth, and the program's warnings quote their upper ends, 10% higher.) Another method may prefer another site, spin or path than r²SCAN's. DD-PBE0 is PBE0 with 1/ε∞ of exact exchange, here 0.26. A full shell with a wide gap was tested for a magnetic state only in r²SCAN. There is no spin–orbit coupling, and no thermal or zero-point term. A cell's highest filled and lowest empty Kohn–Sham levels are given where they lie at the guest, shifted for its images, which can put them outside the gap.", "cells": "The film is modelled by 6 periodic cells, with no surface, which were chosen from 12 for a low energy and a wide gap. First the learned potential PET-MAD-S 1.6 quenched them from the melt at a median rate of about 600 K/ps, with springs to keep hot anions from pairing. r²SCAN, in an earlier build of our DFT code, then aged each by keeping whichever of over 100 local disturbances lowered it, and r²SCAN+rVV10 relaxed it to zero stress. This record uses 1 of them. Cell 1 is left out, as its film partly crystallised during the searches.", "check_against_measurements": "This film and charge haven't been checked. In the method's main check, which it missed, singly charged ions' barriers in SiO₂ and As₂Se₃ were about a quarter too low. Six looser comparisons were from 56% too low to 31% too high, and four disputed or doubtful measurements were missed by factors of 2 to 9.", "known_errors": "Cells' barriers scatter by a median 21% of their mean. A missed chain leaves a barrier too high, and a missed site too low. Searched twice as hard from another seed, 11 barriers under 2.8 eV moved by a mean of 7% (37% at worst). Higher ones are usually too high: 11 moved by a mean of 12% (39% at worst), mostly downwards. The RPA, at r²SCAN's structures, differed from 113 full shells' barriers by a mean of 4%, and VASP's r²SCAN from 14 barriers by 1%. In cells four times as large, 9 barriers at charge +1 moved by a mean of 1.4%, and 3 other saddles weren't found again. Real films have rarer and deeper traps, and other defects, than a few small cells do.", "film_alone": {"atoms_in_a_cell": {"O": 63, "Y": 42}, "density_g_per_cm3": 5.19, "r²SCAN_permittivity_at_Γ_as_a_median_of_three_cells": {"static": 17.87, "optical": 3.85}, "gap_at_Γ_eV": {"r²SCAN": 4.22, "r²SCAN+rVV10": 4.15, "PBEsol": 3.64, "HSE06": 5.21, "DD-PBE0": 6.03}}, "definitions": "A cell's barrier is the highest top on the lowest chain of hops found that takes the guest from its lowest site to a site at least 10 Å away, and counts from the lowest site. The search, in r²SCAN, pulled the guest from the low sites in many directions, ran elastic bands between some of them, converged the saddles that mattered, and relaxed to both sides of each. The other methods were run only at the first site and r²SCAN's one or two highest tops, so they can miss their own highest. It's that atom's own barrier, with no field and no other defect. The charge is the whole cell's, and the barrier has no correction for its images. The film's strain energy is that of its atoms as they stand, with the guest taken away, over the untouched film. Its lasting change compares the last site with the first, each emptied and relaxed. Two of the film's atoms count as bonded up to 0.33 Å over their covalent radii's sum, unless both are Si, Ge, B or P and they share two or more N, O or C neighbours. A bond is listed as broken or made only if their distance also changes by over 0.5 Å, and a metal's contacts with metals, Si or Ge aren't listed.", "this_charge's_mean_energy_over_the_stablest_at_mid-gap_eV": {"r²SCAN": 0.0, "HSE06": 0.06}, "mean_barrier_eV": {"r²SCAN": 3.53, "r²SCAN+rVV10": 3.53, "PBEsol": 3.31, "HSE06": 3.68, "DD-PBE0": 3.71}, "methods_spread_percent_of_r²SCAN's": 11, "rates": {"about": "log₁₀ of the rate a second of such a move, from each method's mean barrier, with an assumed prefactor of 10¹³ a second, no field, and the film and the charge unchanged. An error of 0.2 eV is 1.5 powers of ten at 400 °C.", "100 °C": {"r²SCAN": -34.7, "r²SCAN+rVV10": -34.7, "PBEsol": -31.7, "HSE06": -36.7, "DD-PBE0": -37.1, "r²SCAN's_slowest_and_fastest_cells": [-34.7, -34.7]}, "400 °C": {"r²SCAN": -13.4, "r²SCAN+rVV10": -13.4, "PBEsol": -11.8, "HSE06": -14.6, "DD-PBE0": -14.8, "r²SCAN's_slowest_and_fastest_cells": [-13.4, -13.4]}}, "by_cell": {"cell 2": {"search": "7 paths that a learned potential proposed, 258 pulls and 15 bands met 172 sites and 33 converged saddles, in 15,429 force calls, of which the last 5,360 gained little or nothing.", "barrier_eV": {"r²SCAN": 3.53, "r²SCAN+rVV10": 3.53, "PBEsol": 3.31, "HSE06": 3.68, "DD-PBE0": 3.71}, "r²SCAN": {"lowest_site": {"film's_bonds_changed": {"broken": {"Y–O": 8}, "made": {"Y–O": 5}}, "neighbours_Å": "O 2.11, O 2.12, O 2.12, O 2.12, O 2.14, O 2.38", "guest's_Bader_charge_e": 1.82, "cell's_moment_μB": 3.0, "guest's_Hirshfeld_moment_μB": 2.25, "highest_filled_level": {"over_the_film's_valence_edge_eV": 1.66, "share_on_the_guest": 0.62}, "lowest_empty_level": {"over_the_film's_valence_edge_eV": 3.37, "share_on_the_guest": 0.52}, "film's_strain_energy_eV": 5.6, "atoms_within_3.6_Å_of_the_guest_xyz": "O -0.64 1.19 -1.62; O -1.29 -1.47 -0.81; O 1.36 -0.56 1.53; O 1.57 -0.84 -1.16; O -1.62 0.39 1.34; O 1.08 2.02 0.64; Y 0.03 1.35 2.51; Y 1.05 0.35 -3.00; Y -2.36 0.05 -2.23; Y 0.24 -2.70 -1.86; Y 3.08 1.27 -0.23; Y 2.83 -2.01 0.40; O 2.02 2.07 -2.00; Y 0.41 3.39 -1.12"}, "highest_top": {"distance_from_the_lowest_site_Å": 9.4, "film's_bonds_changed_since_then": {"broken": {"Y–O": 11}, "made": {"Y–O": 9}}, "neighbours_Å": "O 1.96, O 1.98, O 2.11, O 2.13, O 2.73", "guest's_Bader_charge_e": 1.64, "cell's_moment_μB": 3.0, "guest's_Hirshfeld_moment_μB": 2.16, "highest_filled_level": {"over_the_film's_valence_edge_eV": 0.84, "share_on_the_guest": 0.59}, "lowest_empty_level": {"over_the_film's_valence_edge_eV": 2.48, "share_on_the_guest": 0.6}, "film's_strain_energy_eV": 6.23, "atoms_within_3.6_Å_of_the_guest_xyz": "O -1.84 -0.62 -0.25; O 0.23 1.33 -1.44; O 0.54 -1.17 -1.67; O -0.25 -0.42 2.07; O 0.20 2.25 1.54; Y -1.73 0.56 -2.18; Y 1.84 0.44 2.23; Y 1.58 -2.65 -0.29; Y -1.91 -2.00 1.67; O 2.61 -1.52 1.35; Y 0.03 3.33 -0.47; O -0.14 -3.35 0.87; Y 1.80 0.37 -2.97; Y -1.56 1.32 2.85; O 3.30 1.15 0.77"}, "hops": [{"top_eV": 1.54, "neighbours_at_the_top_Å": "O 2.04, O 2.06, O 2.07, O 2.10, O 2.29, O 2.67", "next_site_eV": 0.25, "neighbours_there_Å": "O 1.99, O 2.03, O 2.08, O 2.09, O 2.10", "guest_moves_Å": 2.8, "film's_largest_move_Å": 1.4, "lesser_sites_passed": 3}, {"top_eV": 1.2, "top_is": "a site with next to no barrier beside it", "neighbours_at_the_top_Å": "O 2.05, O 2.07, O 2.12, O 2.17, O 2.24, O 2.44, Y 2.84", "next_site_eV": 0.63, "neighbours_there_Å": "O 2.01, O 2.06, O 2.08, O 2.11, O 2.13", "guest_moves_Å": 0.3, "film's_largest_move_Å": 1.3, "lesser_sites_passed": 2}, {"top_eV": 2.33, "neighbours_at_the_top_Å": "O 1.96, O 1.97, O 2.01, O 2.10, O 2.53", "next_site_eV": 1.84, "neighbours_there_Å": "O 1.95, O 2.03, O 2.10, O 2.12, O 2.13", "guest_moves_Å": 2.0, "film's_largest_move_Å": 1.3, "lesser_sites_passed": 1}, {"top_eV": 2.86, "neighbours_at_the_top_Å": "O 2.01, O 2.06, O 2.10, O 2.12, O 2.40, O 2.76, Y 2.89", "next_site_eV": 2.34, "neighbours_there_Å": "O 2.09, O 2.11, O 2.13, O 2.14, O 2.15, O 2.18", "guest_moves_Å": 3.1, "film's_largest_move_Å": 1.2, "lesser_sites_passed": 5}, {"top_eV": 2.87, "neighbours_at_the_top_Å": "O 2.03, O 2.08, O 2.10, O 2.11, O 2.12, Y 2.82", "next_site_eV": 2.03, "neighbours_there_Å": "O 2.06, O 2.08, O 2.13, O 2.14, O 2.17, O 2.27, Y 2.78", "guest_moves_Å": 1.5, "film's_largest_move_Å": 1.7, "lesser_sites_passed": 2}, {"top_eV": 3.53, "neighbours_at_the_top_Å": "O 1.96, O 1.98, O 2.11, O 2.13, O 2.73", "next_site_eV": 2.65, "neighbours_there_Å": "O 2.10, O 2.13, O 2.13, O 2.15, O 2.21, O 2.24, Y 2.76", "guest_moves_Å": 2.3, "film's_largest_move_Å": 0.6, "lesser_sites_passed": 4}], "film's_bonds_changed_at_the_end": {"broken": {"Y–O": 7}, "made": {"Y–O": 10}}, "lasting_change_in_the_film_eV": 0.11}}}, "run_times": ["further relaxations at one charge, in r²SCAN at the searches' cutoff, in our DFT code (106 atoms): 133 s on one H100.", "a stretch of the search for hops, in r²SCAN at the searches' cutoff, in our DFT code, 2 runs (106 atoms): 750 to 1,992 s each on one H100.", "searches for saddles and their ends with a learned potential, and not DFT, 2 runs (106 atoms): 940 to 1,012 s each on one shared H100.", "saddles from proposed paths, in r²SCAN at the searches' cutoff, in our DFT code (106 atoms): 363 s on one H100.", "bands that could complete a lower chain, in r²SCAN at the searches' cutoff, in our DFT code (106 atoms): 41 s on one H100.", "single points in r²SCAN, with the search for lower states, in our DFT code, 4 runs (105 to 106 atoms): 77 to 1,425 s each on 8 vCPUs (AMD EPYC 9755, Intel Xeon).", "single points in r²SCAN, then r²SCAN+rVV10, then PBEsol, with the search for lower states, in our DFT code, 2 runs (106 atoms): 639 to 643 s each on 8 vCPUs (Intel Xeon).", "single points in HSE06, then DD-PBE0, with the search for lower states, in our DFT code, 2 runs (106 atoms): 30 to 32 s each on one H100.", "relaxations of the film with the guest taken out, in r²SCAN at the searches' cutoff, in our DFT code (105 atoms): 379 s on 4 vCPUs (AMD EPYC 9755)."]}